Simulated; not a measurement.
{"material": "amorphous SiO₂/largely crystalline HfO₂ with an oxide layer of 75% Gd and 25% Ca", "family": "dipole layers between amorphous silica and largely crystalline hafnia", "design": {"dopant": "Gd", "codopant": "Ca", "share": 25}, "added_cations_1e14_per_cm2": {"Ca": 1.81, "Gd": 5.44}, "method": "Learned potentials made this structure. NEP89 quenched the two films, and PET-MAD relaxed them, and then, with every mass set to 25 u, melted the middle of the stack at 5000 K, held it at 3200 K for 4.5 ps, cooled it to 1400 K in 9 ps and then to 100 K, and relaxed it. r²SCAN in VASP at 420 eV (PAW, Γ point, dipole correction) then relaxed it for up to 12 steps, towards 0.12 eV/Å. Atoms tagged 0 stayed where the potentials put them, and those tagged 2 moved as one body. A threshold shift is the vacuum step of a blank, which is the same stack with a layer of HfO₂, less this stack's. The learned potential is poor for open 4f shells, so it melted Y in place of Gd, and only the DFT relaxation tells the two apart. There Gd is trivalent, with its 4f electrons held in the core, so their levels are left out of the gap. Our DFT code has no PAW file of Eu, Gd or Yb with 4f in the core, so VASP calculated these cells. The undoped ones are our DFT code's.", "check_against_measurements": "This method missed its check: for six elements, differences between mean shifts were 0.32 V off, where 0.25 was allowed and predicting no change gives 0.44. That supports a large change's direction, and not its size. The other quantities are unchecked. No measured shift was compared for Ca. Measured with Gd alone, in other stacks: about −0.35 V from a cap of unknown dose, though +0.11 V without the gate's silicon overlayer (Caraveo-Frescas et al., Applied Physics Letters, 2012).", "limits": "There is no silicon channel, gate metal or fixed charge, and the layer was put at the interface by hand. The potentials have no explicit long-range electrostatics. PET-MAD's energies favour large dipoles more than r²SCAN's do, so it probably exaggerates differences between layers. The slab's free faces can set its gap. The melt's height is fixed by an assumed volume for each oxide, which the added thickness mostly repeats.", "note": "This is one small glass. Its step scatters from glass to glass by 0.6 to 1.2 V, depending on the layer, so only the mean of many is a prediction. A state's shares are of its weight inside VASP's PAW spheres, and another division would give other shares.", "zero_of_the_shifts": "The blank only adds HfO₂ to HfO₂, which should shift nothing, yet its vacuum step lies 0.26 ± 0.05 V from that of the stack with no layer, for an unknown cause. So the zero of these shifts is unsure by about that much, and those from the blank were mostly more negative than the measured ones.", "threshold_shift_of_all_cells_V": {"mean": -0.67, "standard_error": 0.079, "cells": 127, "mean_from_the_stack_with_no_layer": -0.409}, "r2SCAN": {"vacuum_step_hafnia_less_silica_eV": -1.259, "slab_gap_eV": 3.868, "highest_filled_state_shares": {"Si": 0.01, "O": 0.97, "Hf": 0.0, "Gd": 0.02, "Ca": 0.0}, "lowest_empty_state_shares": {"Si": 0.0, "O": 0.14, "Hf": 0.86, "Gd": 0.0, "Ca": 0.0}, "threshold_shift_V": -0.607, "largest_force_left_eV_per_angstrom": 1.094, "dopants": {"Ca": {"effective_coordination_number": 4.27, "oxygen_bond_angstrom": 2.303, "share_of_its_oxygens_on_Si": 0.67, "share_of_its_oxygens_on_Hf": 0.33}, "Gd": {"effective_coordination_number": 5.16, "oxygen_bond_angstrom": 2.305, "share_of_its_oxygens_on_Si": 0.74, "share_of_its_oxygens_on_Hf": 0.37}}, "Si_O_Si_bridges": 37, "oxygens_on_one_Si": 22, "O_O_bonds": 0}, "structure_from_the_learned_potentials": {"cell_angstrom": [10.5, 10.5, 29.0], "elements": "Si O O O O Si O Si O O O O O O O O Si O O O O Si Si O Si Si Si Si O O O O O O O O O Si O O O Si Si O O O Si O Si Si Si Si O O Si O O O O O O O Si Si O O Si Si O Si O O O O O O O Hf O O O O O O Hf Hf Hf Hf Hf Hf Hf O O Hf Hf Hf Hf Hf Hf Hf Hf Hf Hf O O O O O Hf O O O Hf O O Hf O O O O O O O O O O O O O Hf O O Hf O O O O O Hf O O O O O O O O O O Gd Gd O Gd O Ca O Gd Gd Gd O Ca O O", "tags": "0000011001100101111111111000100010000001101111100111010010010100111111102211121211121211122221211111122122122111212211122212221222112222111221121111111111111111111", "positions_angstrom": [[9.438, 1.567, 7.306], [3.667, 6.087, 7.465], [10.252, 8.343, 5.685], [7.912, 2.169, 7.459], [0.241, 3.894, 8.587], [0.785, 7.014, 11.589], [7.209, 1.198, 18.316], [0.986, 3.529, 7.214], [6.335, 0.138, 7.22], [6.849, 5.008, 11.279], [6.593, 10.257, 10.898], [3.45, 8.221, 8.989], [4.907, 9.695, 5.328], [1.427, 2.082, 10.705], [9.073, 8.654, 8.185], [3.258, 3.216, 13.134], [2.953, 7.541, 13.563], [7.368, 2.244, 11.279], [0.829, 5.506, 10.721], [7.673, 8.944, 12.834], [5.863, 7.57, 11.486], [5.599, 6.042, 10.952], [0.154, 10.093, 16.624], [3.362, 8.362, 18.272], [10.146, 4.952, 9.652], [6.342, 1.71, 7.576], [2.511, 9.424, 8.399], [1.383, 8.343, 5.889], [1.954, 6.026, 19.332], [2.467, 2.821, 7.336], [5.47, 8.047, 7.269], [5.261, 2.635, 6.759], [10.339, 9.409, 15.23], [9.355, 0.16, 6.525], [1.267, 4.969, 6.54], [10.402, 2.577, 6.45], [9.43, 6.233, 8.925], [3.481, 10.419, 5.74], [10.253, 1.352, 8.7], [1.762, 10.289, 9.496], [5.333, 6.302, 9.354], [2.72, 5.62, 6.219], [6.629, 2.07, 15.078], [9.067, 4.06, 10.415], [5.865, 1.754, 9.164], [4.37, 5.327, 11.71], [4.378, 2.064, 13.213], [7.583, 8.795, 5.94], [6.082, 9.27, 6.405], [6.122, 1.328, 10.704], [7.019, 8.694, 11.396], [9.352, 7.765, 9.48], [2.229, 6.995, 5.455], [10.052, 0.181, 11.027], [9.071, 9.065, 6.596], [2.196, 9.582, 5.17], [3.863, 0.773, 14.049], [1.453, 8.596, 7.495], [3.56, 4.339, 5.552], [8.04, 8.053, 10.345], [3.37, 10.364, 7.381], [0.172, 7.959, 10.4], [4.518, 7.212, 8.278], [3.714, 2.834, 6.239], [2.498, 8.884, 14.379], [10.396, 6.896, 12.902], [2.516, 6.916, 18.023], [7.956, 3.824, 11.552], [4.849, 1.66, 11.67], [0.609, 0.88, 10.04], [5.584, 1.682, 16.281], [3.457, 1.497, 5.309], [0.225, 9.891, 21.803], [3.729, 2.117, 22.012], [1.518, 2.421, 15.623], [9.108, 0.78, 19.846], [1.715, 0.731, 19.265], [7.228, 0.645, 23.392], [5.548, 3.455, 19.926], [7.224, 9.891, 21.805], [1.759, 0.014, 16.526], [3.552, 3.204, 18.109], [0.322, 3.288, 18.224], [5.476, 7.052, 23.823], [7.205, 4.925, 19.657], [3.727, 0.643, 23.391], [8.94, 2.242, 18.449], [7.17, 10.216, 19.734], [5.434, 7.538, 18.314], [1.976, 8.482, 22.288], [8.977, 3.235, 22.308], [8.975, 4.609, 23.777], [1.978, 1.795, 23.827], [8.804, 7.638, 18.214], [5.476, 8.482, 22.288], [0.217, 9.984, 19.787], [1.889, 2.011, 17.505], [5.297, 1.988, 18.292], [7.831, 5.143, 16.281], [3.764, 4.683, 19.575], [3.525, 9.978, 19.628], [7.226, 5.901, 23.402], [3.726, 5.902, 23.402], [7.203, 8.832, 18.303], [8.976, 7.05, 23.823], [5.475, 9.856, 23.755], [1.363, 7.027, 16.966], [1.974, 4.609, 23.776], [5.477, 3.234, 22.308], [5.302, 0.695, 19.877], [7.084, 6.271, 18.007], [1.883, 8.84, 20.25], [0.226, 5.901, 23.401], [5.435, 5.967, 19.857], [3.724, 4.642, 21.823], [0.227, 0.645, 23.391], [3.836, 0.602, 17.851], [10.308, 9.118, 17.917], [3.9, 6.011, 17.828], [0.225, 4.643, 21.821], [5.476, 4.61, 23.776], [7.227, 4.643, 21.822], [5.344, 8.724, 20.039], [0.226, 2.12, 22.012], [8.979, 9.854, 23.756], [1.975, 7.051, 23.821], [9.709, 5.052, 15.592], [3.726, 7.365, 22.006], [0.225, 7.364, 22.004], [8.976, 8.48, 22.288], [9.251, 5.963, 19.303], [8.99, 3.516, 20.16], [1.978, 3.234, 22.308], [8.977, 1.794, 23.83], [7.226, 7.364, 22.005], [7.228, 2.119, 22.013], [10.029, 1.048, 17.114], [7.562, 3.805, 18.009], [0.343, 4.669, 19.719], [5.479, 1.794, 23.83], [1.977, 9.856, 23.756], [2.042, 3.637, 20.26], [8.997, 8.694, 20.157], [3.722, 9.89, 21.803], [5.369, 8.403, 16.464], [2.385, 6.164, 14.271], [5.604, 2.886, 13.998], [10.27, 1.296, 13.638], [8.644, 3.696, 12.971], [4.028, 9.939, 15.932], [0.224, 7.022, 15.061], [7.834, 3.069, 15.605], [8.618, 0.494, 12.581], [8.663, 7.224, 16.262], [2.58, 3.818, 11.07], [6.393, 5.598, 15.066], [4.42, 5.103, 13.949], [1.572, 0.476, 14.182], [9.92, 3.132, 14.643], [2.282, 7.545, 12.026], [6.639, 7.857, 14.615], [7.224, 0.822, 14.309], [4.552, 7.364, 13.738]]}, "structure_after_r2SCAN": {"cell_angstrom": [10.5, 10.5, 29.0], "elements": "Si O O O O Si O Si O O O O O O O O Si O O O O Si Si O Si Si Si Si O O O O O O O O O Si O O O Si Si O O O Si O Si Si Si Si O O Si O O O O O O O Si Si O O Si Si O Si O O O O O O O Hf O O O O O O Hf Hf Hf Hf Hf Hf Hf O O Hf Hf Hf Hf Hf Hf Hf Hf Hf Hf O O O O O Hf O O O Hf O O Hf O O O O O O O O O O O O O Hf O O Hf O O O O O Hf O O O O O O O O O O Gd Gd O Gd O Ca O Gd Gd Gd O Ca O O", "tags": "0000011001100101111111111000100010000001101111100111010010010100111111102211121211121211122221211111122122122111212211122212221222112222111221121111111111111111111", "positions_angstrom": [[9.438, 1.567, 7.306], [3.667, 6.087, 7.465], [10.252, 8.343, 5.685], [7.912, 2.169, 7.459], [0.241, 3.894, 8.587], [0.701, 7.075, 11.414], [6.663, 1.873, 17.906], [0.986, 3.529, 7.214], [6.335, 0.138, 7.22], [6.751, 5.022, 11.094], [6.594, 10.306, 10.876], [3.45, 8.221, 8.989], [4.907, 9.695, 5.328], [1.476, 2.072, 10.741], [9.073, 8.654, 8.185], [3.023, 3.224, 12.817], [2.557, 7.874, 13.393], [7.378, 2.308, 11.291], [0.82, 5.525, 10.646], [7.667, 9.058, 12.846], [5.886, 7.623, 11.567], [5.556, 6.12, 10.989], [-0.377, 10.856, 16.133], [2.843, 9.108, 17.926], [10.109, 4.945, 9.641], [6.342, 1.71, 7.576], [2.511, 9.424, 8.399], [1.383, 8.343, 5.889], [1.373, 6.744, 18.962], [2.467, 2.821, 7.336], [5.47, 8.047, 7.269], [5.261, 2.635, 6.759], [9.66, 10.036, 14.843], [9.355, 0.16, 6.525], [1.267, 4.969, 6.54], [10.402, 2.577, 6.45], [9.43, 6.233, 8.925], [3.481, 10.419, 5.74], [10.253, 1.352, 8.7], [1.784, 10.324, 9.492], [5.304, 6.356, 9.386], [2.72, 5.62, 6.219], [6.419, 2.724, 14.936], [9.052, 4.076, 10.431], [5.898, 1.784, 9.148], [4.286, 5.448, 11.721], [4.338, 2.292, 13.028], [7.583, 8.795, 5.94], [6.082, 9.27, 6.405], [6.161, 1.384, 10.69], [7.044, 8.764, 11.406], [9.308, 7.761, 9.451], [2.229, 6.995, 5.455], [10.257, 0.25, 11.215], [9.071, 9.065, 6.596], [2.196, 9.582, 5.17], [3.822, 1.038, 13.903], [1.453, 8.596, 7.495], [3.56, 4.339, 5.552], [8.025, 8.061, 10.351], [3.37, 10.364, 7.381], [0.189, 8.031, 10.205], [4.518, 7.212, 8.278], [3.714, 2.834, 6.239], [1.972, 9.314, 13.902], [10.173, 7.074, 12.614], [1.979, 7.658, 17.706], [7.869, 3.93, 11.528], [4.833, 1.756, 11.54], [0.621, 0.877, 10.019], [5.216, 2.822, 16.005], [3.457, 1.497, 5.309], [-0.336, 10.653, 21.394], [3.168, 2.879, 21.603], [1.46, 3.42, 15.44], [8.61, 1.517, 19.34], [1.24, 1.454, 18.96], [6.667, 1.407, 22.983], [5.003, 4.198, 19.618], [6.663, 10.653, 21.396], [1.208, 0.733, 16.107], [3.082, 3.949, 17.827], [-0.234, 3.965, 17.826], [4.915, 7.814, 23.414], [6.633, 5.642, 19.322], [3.166, 1.406, 22.982], [8.374, 2.956, 17.932], [6.652, 10.936, 19.328], [4.922, 8.218, 18.024], [1.415, 9.244, 21.879], [8.416, 3.998, 21.899], [8.414, 5.372, 23.368], [1.416, 2.557, 23.418], [8.278, 8.389, 17.839], [4.915, 9.244, 21.879], [-0.305, 10.716, 19.375], [1.531, 2.709, 17.189], [4.81, 2.764, 17.976], [7.432, 5.779, 16.081], [3.19, 5.429, 19.234], [3.007, 10.736, 19.254], [6.664, 6.664, 22.993], [3.164, 6.664, 22.993], [6.649, 9.533, 17.939], [8.414, 7.813, 23.414], [4.914, 10.618, 23.346], [0.887, 7.863, 16.597], [1.413, 5.372, 23.368], [4.916, 3.996, 21.9], [4.791, 1.413, 19.515], [6.571, 6.985, 17.716], [1.337, 9.568, 19.846], [-0.335, 6.663, 22.992], [4.872, 6.686, 19.526], [3.163, 5.404, 21.414], [-0.334, 1.407, 22.982], [3.351, 1.37, 17.447], [9.714, 9.926, 17.485], [3.35, 6.739, 17.51], [-0.336, 5.405, 21.412], [4.915, 5.372, 23.367], [6.666, 5.406, 21.413], [4.809, 9.458, 19.692], [-0.335, 2.882, 21.603], [8.418, 10.616, 23.347], [1.414, 7.813, 23.412], [9.318, 5.71, 15.458], [3.165, 8.127, 21.597], [-0.336, 8.127, 21.595], [8.415, 9.243, 21.879], [8.77, 6.696, 18.851], [8.433, 4.245, 19.749], [1.417, 3.996, 21.899], [8.416, 2.556, 23.421], [6.665, 8.127, 21.596], [6.667, 2.882, 21.604], [9.5, 1.838, 16.533], [6.917, 4.491, 17.722], [-0.242, 5.351, 19.31], [4.918, 2.556, 23.421], [1.416, 10.619, 23.347], [1.475, 4.364, 19.866], [8.467, 9.443, 19.758], [3.16, 10.652, 21.394], [4.813, 8.902, 16.148], [1.94, 6.584, 14.198], [5.484, 3.317, 13.639], [10.187, 1.904, 13.588], [8.417, 4.018, 12.966], [3.242, 10.273, 15.667], [-0.307, 7.625, 14.724], [7.639, 3.647, 15.578], [8.609, 0.658, 12.912], [8.12, 7.856, 15.941], [2.671, 3.974, 10.772], [5.984, 5.999, 14.846], [3.96, 5.402, 13.996], [1.533, 1.17, 12.992], [9.809, 3.724, 14.671], [2.173, 7.62, 11.8], [6.115, 8.313, 14.43], [7.033, 1.392, 14.333], [4.13, 7.687, 13.615]]}, "run_times": ["melt and quench of 2 cells with the learned potential PET-MAD, 64 runs (163 atoms): 2,271 to 5,568 s each on 4 vCPUs (AMD EPYC, Intel Xeon).", "r²SCAN relaxation in VASP, 127 runs (163 atoms): 936 to 10,244 s each on 16 vCPUs (AMD EPYC, Intel Xeon).", "HSE06 single point in VASP, 4 runs (163 atoms): 1,462 to 2,427 s each on 16 vCPUs (AMD EPYC, Intel Xeon)."]}